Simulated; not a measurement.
{"series": "Capture at the (0/-1) level of interstitials in silicon", "what_changes": "the atom that is put in", "about": "These values are gathered from the members' own records, and the series may have further members that aren't given here. A pair of members is compared in the methods that have both. The methods disagree on it if two put it in opposite orders, each by more than any stated margin, and it's otherwise too close to tell if one is within that margin. Signs are counted likewise. A percentage is null where the mean size is within the margin. Agreement between methods doesn't show that they're right.", "quantities": [{"quantity": "the level above the valence band, in eV", "methods_and_checks": ["DFT, in supercells of 120 to 224 sites, with the screened hybrid HSE06, r²SCAN with 1/ε∞ of exact exchange (DD-r²SCAN), the middle-range hybrid HISS and plain r²SCAN. Each has its own band edges and its own curves, along the line between the two charges' minima. A small v is a vacancy. HSE06's levels passed their lab check, missing 55 measured ones, mostly in Si, Ge and GaN, by 0.13 eV on average (10% of the gap), while HISS's and r²SCAN's failed it. HSE06's differences within a host missed by 0.14 eV, nearly their own mean size, its only three in oxides were about 0.4 eV too shallow, and no gate oxide or silicon nitride was checked."], "members": [{"member": "B_i", "note": "0 is never the stable charge.", "HSE06": 0.79, "DD-r²SCAN": 0.81, "HISS": 1.01, "r²SCAN": 0.59}, {"member": "C_i", "note": "Its own record has further notes.", "HSE06": 1.02, "DD-r²SCAN": 0.94, "HISS": 1.26, "r²SCAN": 0.71}, {"member": "Si_i", "note": "It's outside the gap in r²SCAN.", "HSE06": 1.11, "DD-r²SCAN": 1.04, "r²SCAN": 0.79}, {"member": "Ge_i", "note": "Its own record has further notes. It's outside the gap in HSE06 and r²SCAN.", "HSE06": 1.14, "DD-r²SCAN": 1.07, "HISS": 1.39, "r²SCAN": 0.82}, {"member": "As_i", "note": "Its own record has further notes.", "HSE06": 0.8, "DD-r²SCAN": 0.76, "HISS": 1.03, "r²SCAN": 0.52}, {"member": "Nb_i", "HSE06": 0.95, "DD-r²SCAN": 0.91, "HISS": 1.25}, {"member": "Tc_i", "HSE06": 0.97, "DD-r²SCAN": 0.88, "HISS": 1.23, "r²SCAN": 0.65}, {"member": "Rh_i", "note": "Its own record has further notes.", "HSE06": 0.58, "DD-r²SCAN": 0.55, "HISS": 0.85, "r²SCAN": 0.34}, {"member": "Ta_i", "HSE06": 0.98, "DD-r²SCAN": 0.94, "HISS": 1.27, "r²SCAN": 0.67}, {"member": "Re_i", "note": "Its own record has further notes.", "HSE06": 1.08, "DD-r²SCAN": 1.01, "r²SCAN": 0.76}, {"member": "Ir_i", "HSE06": 0.63, "DD-r²SCAN": 0.61, "HISS": 0.91, "r²SCAN": 0.39}]}, {"quantity": "the mean of the two charges' relaxation energies, in eV", "methods_and_checks": ["DFT, in supercells of 120 to 224 sites, with the screened hybrid HSE06, r²SCAN with 1/ε∞ of exact exchange (DD-r²SCAN), the middle-range hybrid HISS and plain r²SCAN. Each has its own band edges and its own curves, along the line between the two charges' minima. A small v is a vacancy. These missed their lab check: 20 in HSE06, mostly in GaN, were too large by 0.17 eV on average (53% of their mean), as an offset and not a factor, though changes within a host were good to 28%."], "members": [{"member": "B_i", "note": "0 is never the stable charge.", "HSE06": 0.25, "DD-r²SCAN": 0.23, "r²SCAN": 0.2}, {"member": "C_i", "note": "Its own record has further notes."}, {"member": "Si_i", "HSE06": 0.06, "DD-r²SCAN": 0.06, "HISS": 0.07, "r²SCAN": 0.05}, {"member": "Ge_i", "note": "Its own record has further notes.", "HSE06": 0.05, "DD-r²SCAN": 0.06, "HISS": 0.06, "r²SCAN": 0.05}, {"member": "As_i", "note": "Its own record has further notes.", "HISS": 0.14}, {"member": "Nb_i", "HSE06": 0.08, "DD-r²SCAN": 0.07, "HISS": 0.08, "r²SCAN": 0.06}, {"member": "Tc_i", "HSE06": 0.02, "DD-r²SCAN": 0.02, "HISS": 0.02, "r²SCAN": 0.02}, {"member": "Rh_i", "note": "Its own record has further notes.", "HISS": 0.23, "r²SCAN": 0.08}, {"member": "Ta_i", "HSE06": 0.08, "DD-r²SCAN": 0.07, "HISS": 0.08, "r²SCAN": 0.06}, {"member": "Re_i", "note": "Its own record has further notes.", "HSE06": 0.02, "DD-r²SCAN": 0.02, "HISS": 0.02, "r²SCAN": 0.02}, {"member": "Ir_i", "r²SCAN": 0.14}]}, {"quantity": "the classical barrier to capturing an electron, in eV, where the level is in the gap and the curves give one under 2.5", "methods_and_checks": ["DFT, in supercells of 120 to 224 sites, with the screened hybrid HSE06, r²SCAN with 1/ε∞ of exact exchange (DD-r²SCAN), the middle-range hybrid HISS and plain r²SCAN. Each has its own band edges and its own curves, along the line between the two charges' minima. A small v is a vacancy. These missed their lab check: half of 16 in HSE06 were 0.12 to 2.3 eV where the measured activation energy is under 0.09, so a high one doesn't show that the real capture is slow."], "members": [{"member": "B_i", "note": "0 is never the stable charge. HSE06's rests on an extended curve.", "HSE06": 0.01, "DD-r²SCAN": 0.02, "HISS": 0.02, "r²SCAN": 0.0}, {"member": "C_i", "note": "Its own record has further notes. HSE06's is not found, as the level stops moving."}, {"member": "Si_i", "note": "DD-r²SCAN's rests on an extended curve.", "HSE06": 0.0, "DD-r²SCAN": 0.01, "HISS": 0.0}, {"member": "Ge_i", "note": "Its own record has further notes. DD-r²SCAN's rests on an extended curve.", "DD-r²SCAN": 0.0, "HISS": 0.0}, {"member": "As_i", "note": "Its own record has further notes. HSE06's is not found, as the level stops moving."}, {"member": "Nb_i", "HSE06": 0.05, "HISS": 0.03, "r²SCAN": 0.02}, {"member": "Tc_i"}, {"member": "Rh_i", "note": "Its own record has further notes. HSE06's is not found, as the level stops moving."}, {"member": "Ta_i", "HSE06": 0.03, "HISS": 0.02, "r²SCAN": 0.01}, {"member": "Re_i", "note": "Its own record has further notes.", "HSE06": 0.01, "HISS": 0.01, "r²SCAN": 0.0}, {"member": "Ir_i"}]}, {"quantity": "the classical barrier to capturing a hole, in eV, where the level is in the gap and the curves give one under 2.5", "methods_and_checks": ["DFT, in supercells of 120 to 224 sites, with the screened hybrid HSE06, r²SCAN with 1/ε∞ of exact exchange (DD-r²SCAN), the middle-range hybrid HISS and plain r²SCAN. Each has its own band edges and its own curves, along the line between the two charges' minima. A small v is a vacancy. These missed their lab check: half of 16 in HSE06 were 0.12 to 2.3 eV where the measured activation energy is under 0.09, so a high one doesn't show that the real capture is slow."], "members": [{"member": "B_i", "note": "0 is never the stable charge. HSE06's, DD-r²SCAN's, HISS's and r²SCAN's rest on an extended curve."}, {"member": "C_i", "note": "Its own record has further notes. HSE06's is not found, as the level stops moving."}, {"member": "Si_i", "note": "HSE06's is over 2.5."}, {"member": "Ge_i", "note": "Its own record has further notes."}, {"member": "As_i", "note": "Its own record has further notes. HSE06's is not found, as the level stops moving."}, {"member": "Nb_i", "note": "HSE06's is over 2.5. r²SCAN's rests on an extended curve."}, {"member": "Tc_i", "note": "HSE06's is over 2.5."}, {"member": "Rh_i", "note": "Its own record has further notes. HSE06's is not found, as the level stops moving. r²SCAN's rests on an extended curve."}, {"member": "Ta_i", "note": "HSE06's is over 2.5. r²SCAN's rests on an extended curve."}, {"member": "Re_i", "note": "Its own record has further notes. HSE06's is over 2.5."}, {"member": "Ir_i", "note": "HSE06's, DD-r²SCAN's and HISS's rest on an extended curve."}]}]}